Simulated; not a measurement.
{"formula": "Hf6FeAl2", "space_group": "P-62m", "property": "relaxed structure and formation energy", "method": {"name": "r²SCAN", "program": "dft", "known_error": "On magnetic metals in our tests, it missed measured formation enthalpies by 0.08 eV per atom and volumes by 2% on average. Its competing phases and elements may have used any of our builds. Put on one zero, their energies agreed within 0.13 meV per atom in nine of ten, but about one magnetic run in fifty ended in another state."}, "notes": ["A learned potential took the relaxation's first steps, and DFT finished it. No distortion of lower symmetry was looked for, except any that an order of spins or orbitals brings, so the crystal may be unstable against one.", "The values with spin–orbit coupling rest on a further run, with no atom moved and the spins started along c. All the others leave it out.", "The hull is built from a list of measured and predicted phases of these elements, in the same method. Most of those were relaxed by a learned potential and then loosely by DFT, which in a few left the potential's cell as it was.", "In our tests the cohesive energies of 22 transition metals missed by 0.4 eV per atom on average, and a compound carries its elements' errors in proportion.", "The states at the Fermi level are averaged over about 0.1 eV.", "A label such as Hf1 counts that element's sites, in the structure's order.", "The formation energy is relative to hcp Hf, ferromagnetic bcc Fe and fcc Al.", "Our list of phases has no other structure of this formula, so none was compared.", "The relaxed crystal is itself among the listed phases, one from the Materials Project.", "r²SCAN puts the magnetic metals Cr, Fe and Co too low in energy beside many of their compounds, so one that has been made can seem unstable, most of all where that element is among its competing phases. In our tests, the formation energies of CoSb, Co₂P, Zr₂Co, HfCo₂, FeGe, FeSi and Cr₃Si lay about 0.1 to 0.2 eV per atom above measured ones, but those of Pt's alloys with Cr or Fe (CrPt₃, FePt, FePt₃ and Fe₃Pt) lay about as far below.", "r²SCAN can give a metal moments that are too large, or that the real one lacks, and can choose the wrong order."], "structure": {"cell": {"a": 7.852, "c": 3.283}, "sites": [["Hf", "3f", 0.3933, 0, 0], ["Hf", "3g", 0.7482, 0, 0.5], ["Fe", "1a", 0, 0, 0], ["Al", "2d", "1/3", "2/3", 0.5]], "relaxed_in": "r²SCAN", "before_relaxation": {"source": "a calculated one from the Materials Project", "space_group": "P-62m", "cell": {"a": 7.829, "c": 3.267}, "sites": [["Hf", "3f", 0.3935, 0, 0], ["Hf", "3g", 0.75, 0, 0.5], ["Fe", "1a", 0, 0, 0], ["Al", "2d", "1/3", "2/3", 0.5]]}}, "values": {"formation_energy_eV_per_atom": -0.261, "energy_above_hull_meV_per_atom": 13, "cohesive_energy_eV_per_atom": 5.82, "band_gap_eV": 0.0, "states_at_fermi_level_per_eV_per_atom": 0.88, "unenhanced_sommerfeld_coefficient_mJ_per_K2_per_mol_of_atoms": 2.09, "density_g_per_cm3": 11.18, "volume_Å3_per_atom": 19.48, "magnetic_order": "antiferromagnetic", "kind_of_order_is_decided_in_this_method": true, "net_moment_μB_per_formula_unit": 0.0, "formation_energy_with_spin_orbit_eV_per_atom": -0.268, "band_gap_with_spin_orbit_eV": 0.0, "states_at_fermi_level_with_spin_orbit_per_eV_per_atom": 0.86, "dimensions_of_bonding": 3, "is_polar": false, "nearest_neighbours_Å": {"Hf–Fe": 2.57, "Hf–Al": 2.92}, "neighbours": {"Hf1": "4 Al at 2.92 Å, 1 Fe at 3.09 Å and 8 Hf (4 at 3.17, 2 at 3.23 and 2 at 3.28 Å)", "Hf2": "2 Fe at 2.57 Å (79° apart), 2 Al at 2.99 Å and 10 Hf at 3.17 to 3.43 Å", "Fe": "9 Hf (6 at 2.57 and 3 at 3.09 Å)", "Al": "9 Hf (6 at 2.92 and 3 at 2.99 Å) and 2 Al at 3.28 Å"}, "shortest_distances_of_other_pairs_Å": {"Fe–Fe": 3.28}, "lowest_mixture_of_other_formulas": [{"formula": "Hf4Al3", "space_group": "P6/mmm", "share_of_atoms": 0.518, "formation_energy_eV_per_atom": -0.446, "structure_is_from": "the Materials Project"}, {"formula": "Hf", "share_of_atoms": 0.315}, {"formula": "HfFe2", "space_group": "Fd-3m", "share_of_atoms": 0.167, "formation_energy_eV_per_atom": -0.256, "structure_is_from": "the Materials Project"}], "energy_above_that_mixture_meV_per_atom": 13}, "run_times": {"relaxation_and_ground_state": ["r²SCAN single point, 13 runs (9 atoms): from 14 s (275 k-points, light settings) to 80 s (735 k-points, spin-polarised) on 4 vCPUs (AMD EPYC), summing to 10 min.", "r²SCAN single point, 10 runs (spin-polarised): from 24 s (18 atoms, 5×5×5 k-mesh, light settings) to 5.8 min (36 atoms, 144 k-points, light settings) on 16 vCPUs (AMD EPYC), summing to 16 min.", "r²SCAN relaxation, 7 runs (spin-polarised): from 27 s (9 atoms, 275 k-points, 6 steps) to 2.2 min (18 atoms, 360 k-points, 4 steps) on 16 vCPUs (AMD EPYC), summing to 6.4 min.", "r²SCAN single point, 2 runs (18 atoms, spin-polarised, light settings): 3.1 min (150 k-points) and 6.8 min (216 k-points) on 16 vCPUs (AMD EPYC).", "r²SCAN single point with band energies (18 atoms, 270 k-points, bands at 144 k-points, spin-polarised): 2.2 min on 16 vCPUs (AMD EPYC).", "r²SCAN single point with density of states (18 atoms, 72 k-points, 576-point k-mesh for the density of states, spin-polarised): 64 s on 16 vCPUs (AMD EPYC).", "r²SCAN+SOC single point with density of states (18 atoms, 72 k-points, 576-point k-mesh for the density of states): 3.0 min on 16 vCPUs (AMD EPYC).", "Together these used 11 vCPU-hours."]}}